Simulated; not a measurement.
{"series": "Guests making the same hops into vacancies of amorphous Ti₄₂C₁₇N₄₁, in which only the guest changes", "guest": "Bi", "host": "amorphous Ti₄₂C₁₇N₄₁", "what": "One Bi atom on a site of Ti, hopping into a vacancy of that site's element beside it. A real glass needn't diffuse by vacancies, which can close up, above all when it's warm.", "method": "Plane-wave PAW DFT in our DFT code, in neutral cells at the host's own lattice, with a Gaussian smearing of 0.1 eV and no vibrational terms. r²SCAN relaxed the atoms to about 0.025 eV/Å, and ran climbing-image elastic bands to 0.06, at the one k-point (¼, ¼, ¼) and without the program's default test that a top has only one unstable direction. Its energies are single points with a search for lower electronic states, on a shifted 2×2×2 mesh, with a smooth cutoff centred on 510 eV, and are extrapolated to no smearing. PBEsol and RPBE have the same structures, scaled to the host's volume in that functional, with no relaxation or search of their own, so a very low barrier can come out negative. They start from r²SCAN's state, or for a foreign guest from V to Ni afresh, with a moment on it.", "search": "The learned potential PET-MAD-S 1.6 tried 24 random vacancies, each with up to three of its nearest like atoms. 22 stayed open at both ends of a hop with a barrier, and each took its easiest such hop. r²SCAN ran 12 of them for the host's own atom, and these are among those that it confirmed. So they aren't a fair sample of all its sites, and probably favour that atom over a guest. A guest starts from that atom's band. The potential also relaxed three bowed paths for it, and r²SCAN ran the lowest that went another way, if that was about as low. Other neighbours' hops, and the vacancy's way back round the guest, weren't tried.", "definitions": "The substitution energy is that of exchanging a host atom for the guest, with both elements as reservoirs. It and the binding count from any lower state to which the host relaxed once its atom was put back (host_settled_by_eV). A vacancy's formation energy is against its own element too. The binding is positive where the guest makes the vacancy cheaper to form. The barrier is the path's top over its start. The activation over the host's own atom is the guest's barrier, less that atom's on the same hop and less the binding. An element's reference is its crystal, relaxed in each functional: rhombohedral Bi; hexagonal close-packed Ti. A rate is (kT/h) exp(−barrier/kT), with that prefactor assumed, for a guest that is already at the start. It ignores the hop back, and so is no rate of diffusion. Neighbours lie within 0.45 Å of the sum of the two covalent radii. Charges and volumes are Bader's, and are null where the program warned of unstable basins at or beside the guest, and for Be, whose charges proved erratic. Moments are Hirshfeld's, and in a host that is otherwise no magnet a small one on the cell alone may be an artefact. atoms_near lists those within 3.6 Å of the guest, by their x, y and z from it in Å. band is at the one k-point, and gives each image's distance of the guest from its start in Å, and its energy in eV. Of the other bands, an unfinished one was usually stopped as too high, so its top is no saddle, and one to no well ends under 0.05 eV below its top. band's_warnings are the program's own codes. estimated_change_at_a_relaxed_volume_eV comes from the pressures and the bulk modulus, and isn't included in any value.", "lab_check": "This sort of host hasn't been checked. In metallic glasses, changes between guests in the main method's mean activation over the host's own atom missed those in measured activation energies of diffusion by 105% of their size.", "known_errors": "Sites differ, and one guest's barriers in one host scatter by a median 60% of their mean. A missed path leaves a barrier too high. Twice as many bowed paths from another seed moved 48 barriers by a mean of 0.000 eV (0.0% of their mean size). Going from the one k-point to the mesh moved 1309 barriers of voids and vacancies by a mean of 0.05 eV (5% of their mean size), and a 3×3×3 mesh then moved 16 voids' barriers by a mean of 0.02 eV (1% of their mean size). VASP's r²SCAN, on the same structures, differed from 23 barriers by a mean of 0.005 eV (0.5% of their mean size). The test of a top's order left 13 voids' barriers unchanged, 12 of them in metallic glasses. Three more, in trial cells of nitrides, gave no comparison, as the repeat found a lower start. No larger cell was tried.", "the_host": {"cells": "3 periodic cells with no surface, chosen from four or five for a low energy and no strong Bragg peak, though so small a cell can be partly ordered or demixed. Learned potentials quenched them from the melt (NEP89, under 1 GPa, at about 100 K/ps; PET-MAD-S 1.6 at about 800 K/ps), with springs to keep hot anions from pairing. The learned PET-MAD-S 1.6 annealed each briefly and kept whichever of 380 or more local disturbances, swaps of unlike atoms among them, lowered it, and r²SCAN relaxed it to about zero stress. Such a glass can still settle further, and a deposited film can be more porous, less pure or crystalline.", "atoms_in_a_cell": {"C": 20, "N": 50, "Ti": 50}, "in_r²SCAN_without_spin": {"density_g_cm3": 4.28, "one_cell's_rough_bulk_modulus_GPa": 150, "states_at_the_Fermi_level_per_eV_and_atom": 0.25, "mean_Bader_charges_e": {"C": -0.75, "N": -1.59, "Ti": 1.89}}}, "over_the_hops": {"on_Ti_sites": {"substitution_energy_eV": {"count": 4, "mean": {"r²SCAN": 7.12, "PBEsol": 6.72, "RPBE": 6.52}, "r²SCAN's_range": [6.39, 7.72], "r²SCAN's_standard_error": 0.28, "methods'_agreement_beyond_0.05_eV": {"on_each_member's_sign": {"agree": 4, "disagree": 0}, "on_each_pair's_order": {"agree": 6, "disagree": 0}}}, "binding_to_the_vacancy_eV": {"count": 3, "mean": {"r²SCAN": 1.23, "PBEsol": 1.11, "RPBE": 1.14}, "r²SCAN's_range": [0.12, 1.82], "r²SCAN's_standard_error": 0.56, "methods'_agreement_beyond_0.05_eV": {"on_each_member's_sign": {"agree": 2, "disagree": 0, "too_close_to_tell": 1}, "on_each_pair's_order": {"agree": 2, "disagree": 0, "too_close_to_tell": 1}}}, "barrier_eV": {"count": 3, "mean": {"r²SCAN": 0.74, "PBEsol": 0.67, "RPBE": 0.72}, "r²SCAN's_range": [0.12, 1.53], "r²SCAN's_standard_error": 0.42, "methods'_agreement_beyond_0.05_eV": {"on_each_member's_sign": {"agree": 3, "disagree": 0}, "on_each_pair's_order": {"agree": 3, "disagree": 0}}}, "activation_over_the_host's_own_atom_eV": {"count": 3, "mean": {"PBEsol": -1.88, "RPBE": -1.77}, "r²SCAN's_range": [-2.07], "r²SCAN's_standard_error": 0.07, "methods'_agreement_beyond_0.05_eV": {"on_each_member's_sign": {"agree": 3, "disagree": 0}, "on_each_pair's_order": {"agree": 2, "disagree": 0, "too_close_to_tell": 1}}}}}, "hops": [{"hop": 1, "cell": 1, "between_sites_of": "Ti", "doubts": ["Some of these results are doubtful; see the notes after them."], "barrier_eV": {"r²SCAN": 1.53, "PBEsol": 1.34, "RPBE": 1.42}, "end_over_start_eV": {"r²SCAN": 0.71, "PBEsol": 0.71, "RPBE": 0.59}, "substitution_energy_eV": {"r²SCAN": 7.1, "PBEsol": 6.75, "RPBE": 6.53}, "binding_to_the_vacancy_eV": {"r²SCAN": 1.75, "PBEsol": 1.65, "RPBE": 1.56}, "activation_over_the_host's_own_atom_eV": {"r²SCAN": -1.93, "PBEsol": -1.96, "RPBE": -1.71}, "barrier_of_the_host's_own_atom_eV": {"r²SCAN": 1.7, "PBEsol": 1.65, "RPBE": 1.57}, "vacancy's_formation_energy_with_no_guest_eV": {"r²SCAN": 4.59, "PBEsol": 5.22, "RPBE": 3.99}, "log10_of_the_hop's_rate_per_s": {"100 °C": {"r²SCAN": -7.8, "PBEsol": -5.2, "RPBE": -6.3, "spread": 2.6}, "400 °C": {"r²SCAN": 1.7, "PBEsol": 3.1, "RPBE": 2.5, "spread": 1.4}}, "in_r²SCAN": {"with_no_vacancy": {"distance_from_the_site_Å": 0.3, "neighbours": {"C": {"count": 1, "shortest_Å": 2.39, "mean_Å": 2.39}, "N": {"count": 4, "shortest_Å": 2.28, "mean_Å": 2.36}, "Ti": {"count": 5, "shortest_Å": 2.71, "mean_Å": 2.95}}, "charge_e": 1.51, "volume_Å³": 17.5, "moment_μB": 0.0}, "at_the_start": {"neighbours": {"C": {"count": 1, "shortest_Å": 2.2, "mean_Å": 2.2}, "N": {"count": 2, "shortest_Å": 2.17, "mean_Å": 2.22}, "Ti": {"count": 6, "shortest_Å": 2.93, "mean_Å": 3.22}}, "charge_e": 1.52, "volume_Å³": 19.0, "moment_μB": 0.0, "atoms_near": "N -1.31 1.24 1.21; C -0.27 -1.50 1.58; N 2.19 0.43 0.44; N -2.27 0.54 -1.38; N -1.00 -2.30 -1.42; N 0.46 0.53 -2.79; Ti -1.17 -0.43 -2.65; Ti -0.15 -3.00 0.37; Ti 2.22 2.27 0.48; N 0.78 3.01 -0.98; Ti -2.89 1.61 0.07; N 1.91 -2.73 -0.11; Ti 3.16 -1.13 -0.02; Ti -0.82 3.08 1.40"}, "at_the_top": {"neighbours": {"C": {"count": 1, "shortest_Å": 2.09, "mean_Å": 2.09}, "N": {"count": 2, "shortest_Å": 2.17, "mean_Å": 2.28}, "Ti": {"count": 5, "shortest_Å": 2.82, "mean_Å": 3.23}}, "charge_e": 1.48, "volume_Å³": 20.4, "moment_μB": 0.0, "atoms_near": "C -0.70 -1.91 0.44; N -1.90 1.04 0.17; N 2.24 0.14 -0.80; N 0.57 2.46 0.98; Ti 1.85 2.00 -0.72; N 2.06 -1.13 1.69; Ti -1.36 2.88 0.34; Ti 0.65 -2.62 1.88; C -1.09 0.50 3.07; Ti 2.84 -1.55 -1.10; Ti -0.66 -3.21 -1.04; N 0.37 2.77 -2.12"}, "moving_most_across_the_top": "the guest", "at_the_end": {"neighbours": {"C": {"count": 2, "shortest_Å": 2.18, "mean_Å": 2.43}, "N": {"count": 4, "shortest_Å": 2.26, "mean_Å": 2.4}, "Ti": {"count": 7, "shortest_Å": 3.0, "mean_Å": 3.25}}, "charge_e": 1.58, "volume_Å³": 17.1, "moment_μB": 0.0}, "jump_Å": 2.16, "neighbours_left_behind": 3, "other_atoms_that_moved_over_1_Å": [], "band": [[0.0, 0.0], [0.1, 0.1], [0.4, 0.48], [1.2, 1.57], [1.9, 1.03], [2.1, 0.75], [2.2, 0.72]], "moved_with_spin": false, "rise_in_the_cell's_pressure_from_start_to_top_GPa": -0.02, "estimated_change_at_a_relaxed_volume_eV": {"barrier": 0.0}}, "notes_on_the_results": {"doubts": ["At the start, a host atom lies over 1 Å from its place in the hop of the host's own atom.", "At the end, a host atom lies over 1 Å from its place in the hop of the host's own atom."]}}, {"hop": 2, "cell": 2, "between_sites_of": "Ti", "barrier_eV": {"r²SCAN": 0.12, "PBEsol": 0.25, "RPBE": 0.14}, "end_over_start_eV": {"r²SCAN": -0.11, "PBEsol": -0.06, "RPBE": -0.16}, "substitution_energy_eV": {"r²SCAN": 6.39, "PBEsol": 5.92, "RPBE": 5.85}, "binding_to_the_vacancy_eV": {"r²SCAN": 0.12, "PBEsol": -0.01, "RPBE": 0.15}, "activation_over_the_host's_own_atom_eV": {"PBEsol": -1.58, "RPBE": -1.69}, "barrier_of_the_host's_own_atom_eV": {"PBEsol": 1.84, "RPBE": 1.67}, "vacancy's_formation_energy_with_no_guest_eV": {"r²SCAN": 3.32, "PBEsol": 3.8, "RPBE": 2.87}, "log10_of_the_hop's_rate_per_s": {"100 °C": {"r²SCAN": 11.3, "PBEsol": 9.5, "RPBE": 11.0, "spread": 1.8}, "400 °C": {"r²SCAN": 12.3, "PBEsol": 11.3, "RPBE": 12.1, "spread": 1.0}}, "in_r²SCAN": {"with_no_vacancy": {"distance_from_the_site_Å": 0.5, "neighbours": {"C": {"count": 1, "shortest_Å": 2.62, "mean_Å": 2.62}, "N": {"count": 4, "shortest_Å": 2.17, "mean_Å": 2.33}, "Ti": {"count": 8, "shortest_Å": 3.01, "mean_Å": 3.31}}, "charge_e": 1.58, "volume_Å³": 17.0, "moment_μB": 0.0, "cell's_moment_μB": 0.6}, "at_the_start": {"neighbours": {"C": {"count": 1, "shortest_Å": 2.47, "mean_Å": 2.47}, "N": {"count": 4, "shortest_Å": 2.28, "mean_Å": 2.29}, "Ti": {"count": 7, "shortest_Å": 3.1, "mean_Å": 3.25}}, "charge_e": 1.66, "volume_Å³": 17.3, "moment_μB": 0.0, "cell's_moment_μB": 1.1, "atoms_near": "N 1.82 -0.93 1.00; N -0.82 -1.85 -1.05; N 1.10 0.43 -1.97; N -1.61 -0.73 1.49; C -1.96 0.77 -1.30; N 1.10 2.48 -0.09; C -2.06 2.03 -1.05; Ti -0.47 0.26 -3.05; Ti -2.39 -2.05 0.22; Ti 2.54 1.55 -1.10; Ti -2.97 0.56 1.16; Ti 0.78 -2.03 2.43; N -1.81 2.11 1.81; Ti -0.48 3.26 0.56; Ti 3.11 -1.51 -0.39; N 1.88 -2.53 -1.51; N -0.19 -3.37 1.09; Ti 2.90 0.25 2.07"}, "at_the_top": {"neighbours": {"C": {"count": 1, "shortest_Å": 2.28, "mean_Å": 2.28}, "N": {"count": 4, "shortest_Å": 2.28, "mean_Å": 2.42}, "Ti": {"count": 8, "shortest_Å": 2.99, "mean_Å": 3.23}}, "charge_e": 1.47, "volume_Å³": 18.7, "moment_μB": 0.0, "cell's_moment_μB": 0.7, "atoms_near": "C -1.82 0.67 -1.19; N 1.17 0.12 -1.95; N -1.67 -0.85 1.39; N -0.92 -1.91 -1.29; N 0.96 2.38 -0.30; N 2.23 -1.33 1.06; Ti -0.54 0.07 -2.94; Ti -2.98 0.43 0.92; Ti 0.63 -2.12 2.25; Ti 2.48 1.50 -1.30; Ti -2.07 -2.41 0.37; N -1.93 2.04 1.63; Ti -0.63 3.18 0.35; C -2.36 1.90 -1.29; Ti 2.93 -1.54 -0.76; Ti 2.93 0.28 1.87; N 0.42 -0.71 3.42"}, "moving_most_across_the_top": "N, 2.3 Å from the guest", "at_the_end": {"neighbours": {"C": {"count": 1, "shortest_Å": 2.66, "mean_Å": 2.66}, "N": {"count": 5, "shortest_Å": 2.24, "mean_Å": 2.41}, "Ti": {"count": 7, "shortest_Å": 2.98, "mean_Å": 3.16}}, "charge_e": 1.58, "volume_Å³": 16.6, "moment_μB": 0.0}, "jump_Å": 2.0, "neighbours_left_behind": 7, "other_atoms_that_moved_over_1_Å": [], "band": [[0.0, 0.0], [0.1, 0.01], [0.2, -0.02], [0.2, 0.08], [0.5, 0.02], [0.7, -0.09], [1.3, -0.2], [1.4, -0.25], [1.5, -0.28], [1.7, -0.13], [2.0, -0.16]], "band's_warnings": ["neb_end_point"], "moved_with_spin": false, "rise_in_the_cell's_pressure_from_start_to_top_GPa": -0.07, "estimated_change_at_a_relaxed_volume_eV": {"barrier": 0.01}}}, {"hop": 3, "cell": 2, "between_sites_of": "Ti", "doubts": ["Some of these results are doubtful; see the notes after them."], "barrier_eV": {"r²SCAN": 0.56, "PBEsol": 0.44, "RPBE": 0.61}, "end_over_start_eV": {"r²SCAN": 0.27, "PBEsol": 0.24, "RPBE": 0.31}, "substitution_energy_eV": {"r²SCAN": 7.25, "PBEsol": 6.88, "RPBE": 6.67}, "binding_to_the_vacancy_eV": {"r²SCAN": 1.82, "PBEsol": 1.68, "RPBE": 1.72}, "activation_over_the_host's_own_atom_eV": {"r²SCAN": -2.07, "PBEsol": -2.11, "RPBE": -1.93}, "barrier_of_the_host's_own_atom_eV": {"r²SCAN": 0.81, "PBEsol": 0.87, "RPBE": 0.83}, "vacancy's_formation_energy_with_no_guest_eV": {"r²SCAN": 4.2, "PBEsol": 4.57, "RPBE": 3.5}, "log10_of_the_hop's_rate_per_s": {"100 °C": {"r²SCAN": 5.3, "PBEsol": 7.0, "RPBE": 4.6, "spread": 2.4}, "400 °C": {"r²SCAN": 9.0, "PBEsol": 9.9, "RPBE": 8.5, "spread": 1.4}}, "in_r²SCAN": {"with_no_vacancy": {"distance_from_the_site_Å": 0.5, "neighbours": {"C": {"count": 1, "shortest_Å": 2.53, "mean_Å": 2.53}, "N": {"count": 3, "shortest_Å": 2.33, "mean_Å": 2.44}, "Ti": {"count": 9, "shortest_Å": 2.66, "mean_Å": 3.01}}, "charge_e": 0.63, "volume_Å³": 19.3, "moment_μB": 0.0}, "at_the_start": {"neighbours": {"C": {"count": 1, "shortest_Å": 2.6, "mean_Å": 2.6}, "N": {"count": 2, "shortest_Å": 2.28, "mean_Å": 2.3}, "Ti": {"count": 7, "shortest_Å": 2.85, "mean_Å": 3.08}}, "charge_e": 0.71, "volume_Å³": 21.7, "moment_μB": 0.0, "atoms_near": "N -1.90 1.24 -0.15; N 0.44 1.53 1.69; C 1.92 -1.18 -1.29; N 0.49 -1.62 2.14; Ti -0.59 0.13 2.79; Ti 1.17 0.31 -2.59; Ti -1.80 0.80 -2.17; N -2.25 -1.20 -1.47; N 2.31 -1.82 -0.35; N -1.68 -2.18 1.19; Ti 0.27 -2.94 0.59; Ti -1.15 2.60 1.23; C -2.08 -1.27 2.11; Ti -3.11 0.42 1.13; N -0.05 2.05 -2.70; Ti -0.84 -2.09 -2.60; N -0.66 -0.30 -3.47; Ti 2.28 2.26 1.54"}, "at_the_top": {"neighbours": {"C": {"count": 1, "shortest_Å": 2.4, "mean_Å": 2.4}, "N": {"count": 4, "shortest_Å": 2.24, "mean_Å": 2.42}, "Ti": {"count": 6, "shortest_Å": 2.91, "mean_Å": 3.12}}, "charge_e": 1.25, "volume_Å³": 19.6, "moment_μB": 0.0, "atoms_near": "N -0.33 -1.53 1.61; N -0.44 1.48 1.78; C 0.21 -1.72 -1.66; N -2.39 0.78 -0.28; N 1.12 -2.14 -0.82; N 2.67 0.98 0.30; Ti 0.25 0.00 -2.90; Ti 1.42 2.17 1.35; Ti -1.54 -0.02 2.58; Ti -0.67 -3.11 0.12; Ti -1.95 2.35 1.02; N 1.64 1.40 -2.50; Ti 0.30 2.85 -1.95; N -0.97 1.69 -2.88; N -2.53 -2.33 0.83; Ti -2.65 0.48 -2.30"}, "moving_most_across_the_top": "the guest", "at_the_end": {"neighbours": {"C": {"count": 1, "shortest_Å": 2.47, "mean_Å": 2.47}, "N": {"count": 4, "shortest_Å": 2.32, "mean_Å": 2.35}, "Ti": {"count": 7, "shortest_Å": 2.87, "mean_Å": 3.25}}, "charge_e": 1.27, "volume_Å³": 20.4, "moment_μB": 0.0}, "jump_Å": 1.72, "neighbours_left_behind": 5, "other_atoms_that_moved_over_1_Å": [], "band": [[0.0, 0.0], [0.3, 0.11], [0.6, 0.33], [0.8, 0.53], [1.0, 0.58], [1.3, 0.45], [1.6, 0.35], [1.7, 0.31]], "moved_with_spin": false, "rise_in_the_cell's_pressure_from_start_to_top_GPa": -0.58, "estimated_change_at_a_relaxed_volume_eV": {"barrier": 0.07}}, "notes_on_the_results": {"doubts": ["At the start, a host atom lies over 1 Å from its place in the hop of the host's own atom."]}}, {"hop": 4, "cell": 3, "between_sites_of": "Ti", "no_barrier": "From both sites the guest relaxed to within 1 Å of one place, so it makes no hop between them.", "no_binding": "The guest's places with and without the vacancy are 3.4 Å apart, so the difference between two sites would count as binding.", "doubts": ["At the start, the guest lies over 1 Å from its place in the hop of the host's own atom."], "substitution_energy_eV": {"r²SCAN": 7.72, "PBEsol": 7.32, "RPBE": 7.05}, "barrier_of_the_host's_own_atom_eV": {"r²SCAN": 1.29, "PBEsol": 1.15, "RPBE": 1.25}, "vacancy's_formation_energy_with_no_guest_eV": {"r²SCAN": 3.02, "PBEsol": 3.43, "RPBE": 2.49}, "in_r²SCAN": {"with_no_vacancy": {"distance_from_the_site_Å": 1.0, "neighbours": {"C": {"count": 2, "shortest_Å": 2.24, "mean_Å": 2.25}, "N": {"count": 2, "shortest_Å": 2.13, "mean_Å": 2.26}, "Ti": {"count": 8, "shortest_Å": 2.77, "mean_Å": 3.17}}, "charge_e": 1.37, "volume_Å³": 16.6, "moment_μB": 0.0, "cell's_moment_μB": 0.5}, "at_the_start": {"neighbours": {"N": {"count": 4, "shortest_Å": 2.12, "mean_Å": 2.4}, "Ti": {"count": 8, "shortest_Å": 2.97, "mean_Å": 3.16}}, "charge_e": 1.06, "volume_Å³": 20.8, "moment_μB": 0.0, "atoms_near": "N -0.14 1.76 1.18; N 0.97 1.43 -1.64; N 0.94 -2.27 -0.11; N -0.62 -1.02 -2.35; C -2.04 -1.76 0.24; N 0.60 -1.03 2.51; Ti 2.22 -1.52 1.25; Ti 0.62 2.97 -0.26; Ti 1.31 -0.20 -2.86; Ti -0.39 -2.86 -1.28; Ti -2.56 -0.97 -1.58; Ti 2.94 1.11 -0.71; Ti -0.27 -2.80 1.60; Ti -2.04 2.20 1.40; C -2.13 -2.03 1.58; N 2.34 2.27 1.00; N -2.94 0.60 1.75; C -0.05 -0.56 3.47"}}}], "run_times": ["r²SCAN relaxations and elastic bands in our DFT code, for a hop into a vacancy, 4 runs (119 atoms): 29 to 48 s each on one H200.", "searches for lower electronic states, and single points in r²SCAN, PBEsol and RPBE, in our DFT code, 7 runs (119 to 120 atoms): 31 to 98 s each on one H200.", "a search for paths on the learned potential PET-MAD-S 1.6, 4 runs (119 atoms): 677 to 734 s each on 4 vCPUs (AMD EPYC).", "r²SCAN relaxations and elastic bands in our DFT code, for a hop into a vacancy, 4 runs (119 atoms): 21 to 62 s each on one H100.", "searches for lower electronic states, and single points in r²SCAN, PBEsol and RPBE, in our DFT code, 8 runs (119 to 120 atoms): 28 to 103 s each on one H100.", "r²SCAN relaxations in our DFT code, of a guest on the host's site, 4 runs (120 atoms): 157 to 304 s each on 8 vCPUs (AMD EPYC, Intel Xeon).", "r²SCAN relaxation of an element's crystal in our DFT code, 2 runs (2 atoms): 12 to 18 s each on 8 vCPUs (AMD EPYC).", "PBEsol relaxation of an element's crystal in our DFT code, 2 runs (2 atoms): 8 to 12 s each on 8 vCPUs (AMD EPYC).", "RPBE relaxation of an element's crystal in our DFT code, 2 runs (2 atoms): 8 to 13 s each on 8 vCPUs (AMD EPYC)."]}